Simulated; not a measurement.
{"formula": "IrSbS", "space_group": "P2_13", "property": "orbital make-up of the electronic states", "method": {"name": "r²SCAN, with Löwdin's projections of the states", "program": "our DFT code", "known_error": "In our tests on 61 crystals, our DFT code and VASP agreed within 0.05 eV on a centre and 1 point on a share nine times in ten, but another choice of orbitals often changes a share by 10 to 60% of itself, and typically moves a centre by 0.1 eV, or by 0.3 for an early metal's d and 0.7 for a metal's p."}, "notes": ["Our DFT code projects the states on free atoms' orbitals, made orthogonal by Löwdin's method, and our own script averages over energy, so counts and shares are approximate.", "A shell's centre is the mean energy of the middle 80% of its filled states, over all its element's atoms, and its marks are the means around their 10% and 90% points. Its count includes its share of the bonds, so a formally empty shell has one too.", "Energies are from the valence-band top, and states are counted down to −12 eV, or −17 for Sb 5s, Sb 5p and S 3p. A shell may have gaps between its marks, so its centre is a mean and needn't be a level. Weight in a distant band can pull a mark far out, and the centre too.", "The shares of the highest filled and the lowest empty state are means over any states that are degenerate with them. Those within 0.3 eV can differ, since a flatter band nearby can outweigh that state.", "The rest of the states lies in shells that aren't named, such as most elements' outer s, or in no orbital, as between the atoms. Most metals' empty p shells aren't projected on, so their neighbours' counts and shares take in part of that weight.", "These states are calculated without spin–orbit coupling, which would split Ir 5d and Sb 5p.", "The remaining notes are on the crystal's structure and ground state.", "The gap in r²SCAN is typically 20 to 30% too narrow, by our tests.", "With spin–orbit coupling a gap in r²SCAN is usually too narrow, so it needn't be nearer the real one than the gap without."], "structure": {"cell": {"a": 6.073}, "sites": [["Ir", "4a", 0.0118, 0.0118, 0.0118], ["Sb", "4a", 0.3779, 0.3779, 0.3779], ["S", "4a", 0.6165, 0.6165, 0.6165]], "relaxed_in": "r²SCAN", "starting_structure": "a calculated one from the Materials Project"}, "values": {"filled_shells": {"Ir 5d": {"electrons_per_atom": 8.0, "centre_eV": -2.36, "lower_mark_eV": -5.3, "upper_mark_eV": -0.8}, "Sb 5s": {"electrons_per_atom": 1.6, "centre_eV": -9.07, "lower_mark_eV": -11.3, "upper_mark_eV": -4.2}, "Sb 5p": {"electrons_per_atom": 3.0, "centre_eV": -3.35, "lower_mark_eV": -7.9, "upper_mark_eV": -0.6}, "S 3p": {"electrons_per_atom": 4.5, "centre_eV": -4.11, "lower_mark_eV": -6.8, "upper_mark_eV": -0.8}}, "shares_within_0.3_eV_of_the_valence_band_top_percent": {"Ir 5d": 34, "S 3p": 31, "Sb 5p": 28, "Sb 5s": 1, "the rest": 7}, "shares_within_0.3_eV_of_the_conduction_band_bottom_percent": {"Ir 5d": 47, "Sb 5p": 16, "S 3p": 14, "Sb 5s": 10, "the rest": 13}, "shares_of_the_highest_filled_state_percent": {"S 3p": 36, "Sb 5p": 32, "Ir 5d": 25, "the rest": 6}, "shares_of_the_lowest_empty_state_percent": {"Ir 5d": 48, "Sb 5p": 18, "S 3p": 13, "Sb 5s": 9, "the rest": 13}}, "ground_state": {"method": "r²SCAN", "program": "our DFT code", "energy_above_hull_meV_per_atom": 0, "magnetic_order": "none"}, "run_times": {"this_property": ["Our DFT code, r²SCAN single point with density of states (12 atoms, 4×4×4 k-mesh, 9×9×9 k-mesh for the density of states): 10 s on 16 vCPUs (AMD EPYC)."]}}